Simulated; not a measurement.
{"what": "The passage of one Na atom through monolayer 1H-WSe₂ with one Se vacancy in the upper face.", "series": ["Metals through monolayer 1H-WSe₂ with one Se vacancy in the upper face (the metal changes)", "Na through openings in monolayer 1H-WSe₂ (the opening changes)", "Na through sheets with one chalcogen vacancy in the upper face (the sheet changes)"], "method": "Plane-wave PAW DFT in our DFT code, with a smooth cutoff about 450 eV, Gaussian smearing of 0.01 eV, a dipole correction and a search for lower electronic states at each minimum and top. Structures, and every value that names no other method, are from r²SCAN+rVV10 on Γ alone, at its own lattice constant. The values of HSE06+rVV10, rev-vdW-DF2, RPBE are single points at those structures, and not their own minima or saddles. HSE06's rVV10 has our DFT code's own fitted damping. RPBE has no dispersion. Each value under energies includes the change that r²SCAN+rVV10 gave on a Γ-centred 3×3 k-mesh. The periodic cell is neutral, with one guest, and the sheet free-standing, with no substrate, metal film or field. Energies are static, with no zero-point or thermal terms, and with collinear spin and no spin–orbit coupling.", "search": "The learned potential PET-MAD-S 1.6 proposed the structures: it dropped the atom on up to ten spots of each face (or of one, where they're alike) and put it at 16 random places in the sheet, all within 2.5 Å of the defect's middle, and relaxed 14 ways through, of which 1 had its minima relaxed in DFT. The minima and tops given here were then relaxed in r²SCAN+rVV10, with every atom free and the cell fixed, the tops by a climbing elastic band. The atom was also dropped into the widest channel in r²SCAN+rVV10 itself. The path is the lowest over all those hops, which may be joined through copies by symmetry. Hops that looked far lower than the highest weren't climbed. No path was tried on which the atom stays behind in place of one of the sheet's, so a lower route may exist.", "lab_check": "The barriers are unchecked, as we found no measured one for a metal's passage through a known opening. Against related measurements, mostly on supported sheets or bulk crystals, r²SCAN+rVV10 missed two of our marks. Taking a top under the free atom's energy plus 0.3 eV as passable, it gave 4 of 5 reported outcomes (3 of them inferred with DFT's help), but not the only one that was blocked, Au at bilayer silica. For K on graphene it gave a binding 46% (0.46 eV) stronger, and a height just over 7% lower, than those on graphite, against marks of 25% and 7%. It met our marks on 6 bond lengths in graphene's holes (1.2% off on average; 4 are EXAFS fits of N-doped carbon powders) and on adatoms' sites and magnetism (5 of 6 right, but not Co's site).", "known_errors": "The search can miss a lower path or minimum. A second one, with other random starts and twice the effort, moved 5 of 58 random cases' barriers by over 0.1 eV: one down by 0.4 eV (53%), and four up by 8 to 14%. Another learned potential led DFT to a barrier over 0.1 eV lower in 2 of 27 (by 4 to 5%), and to such a deeper minimum in 1 of 28 (by 7% of its binding). Cells about twice as large moved 10 barriers by 0.05 eV on average (1.5% of their mean, but 45% of the smallest), and their binding energies by up to 7%, though the cases that depend most on the k-mesh weren't among them. In 4 cases VASP, on the same structures, differed by up to 0.02 eV in the barrier (at most 8%) and up to 0.13 eV in the binding energy (29% of that one).", "definitions": "A minimum counts if the guest has pulled none of the sheet's atoms from its place and lies within 3.3 Å of the defect's axis, or else only where no other was found. A landing is the lowest such one that an atom dropped from that side relaxed into, which can lie within the sheet, or at which the proposed paths stopped at over 2.2 Å from the middle on that side, if the way from there has the same top. A barrier is the path's top over that landing, so it leaves out the energy to get away again afterwards. The binding energy is the free atom's and the empty sheet's, less that of the deepest minimum that counts, which needn't lie on the path. A height is over the sheet's middle plane, as that lies about the atom. The solid metal is bcc Na.", "empty_sheet": {"cell": "W27Se53", "unstrained_lattice_constant_A": 3.299, "faces_are_alike": false, "widest_straight_channel_radius_to_the_nuclei_A": 1.81, "cell_moment_muB": {"r²SCAN+rVV10": 0.0, "HSE06+rVV10": 0.0, "rev-vdW-DF2": 0.0, "RPBE": 0.0}, "highest_filled_and_lowest_empty_level_from_the_upper_vacuum_eV": {"r²SCAN+rVV10": [-5.37, -4.03], "HSE06+rVV10": [-5.6, -3.85]}, "about": "This is the lowest form that was found from starts near the plain cut. One whose atoms have hopped to other sites could be lower.", "largest_move_as_the_opening_relaxed_A": 0.21}, "free_atom_moment_muB": {"r²SCAN+rVV10": 1.0, "HSE06+rVV10": 1.0, "rev-vdW-DF2": 1.0, "RPBE": 1.0}, "energies": {"barrier_from_above_eV": {"r²SCAN+rVV10": 6.28, "HSE06+rVV10": 6.28, "rev-vdW-DF2": 6.15, "RPBE": 6.32}, "barrier_from_below_eV": {"r²SCAN+rVV10": 5.71, "HSE06+rVV10": 5.67, "rev-vdW-DF2": 5.57, "RPBE": 5.71}, "binding_energy_eV": {"r²SCAN+rVV10": 2.05, "HSE06+rVV10": 2.08, "rev-vdW-DF2": 1.72, "RPBE": 1.46}, "top_over_the_free_atom_eV": {"r²SCAN+rVV10": 4.23, "HSE06+rVV10": 4.19, "rev-vdW-DF2": 4.43, "RPBE": 4.86}, "deepest_minimum_over_the_solid_metal_eV": {"r²SCAN+rVV10": -0.92}, "top_over_the_solid_metal_eV": {"r²SCAN+rVV10": 5.37}, "deepest_minimum_over_an_adatom_on_the_perfect_sheet_eV": {"r²SCAN+rVV10": -1.25, "HSE06+rVV10": -1.35, "rev-vdW-DF2": -1.2, "RPBE": -1.29}, "top_over_an_adatom_on_the_perfect_sheet_eV": {"r²SCAN+rVV10": 5.04, "HSE06+rVV10": 4.92, "rev-vdW-DF2": 4.95, "RPBE": 5.03}}, "agreement": {"barrier_from_above": "The 4 functionals span 0.17 eV (3% of r²SCAN+rVV10's value), and agree on the sign.", "binding_energy": "The 4 functionals span 0.62 eV (30% of r²SCAN+rVV10's value), and agree on the sign.", "top_over_the_free_atom": "The 4 functionals span 0.67 eV (16% of r²SCAN+rVV10's value), and agree on the sign."}, "rates": {"about": "log₁₀ of the passages a second of an atom at the upper landing, by Arrhenius's law with an assumed, and not calculated, attempt frequency of 10¹³ per second. It leaves out getting away on the far side, and the atom's leaving by easier ways.", "at_100_C": {"r²SCAN+rVV10": -71.8, "HSE06+rVV10": -71.8, "rev-vdW-DF2": -70.1, "RPBE": -72.4, "spread_in_decades": 2.3}, "at_400_C": {"r²SCAN+rVV10": -34.0, "HSE06+rVV10": -34.0, "rev-vdW-DF2": -33.0, "RPBE": -34.3, "spread_in_decades": 1.3}}, "landing_from_above": {"height_A": 2.77, "nearest_neighbours_A": {"Se": [3.24, 3.24], "W": [3.29, 3.29, 3.29]}, "guest_hirshfeld_moment_muB": 0.01, "guest_bader_charge_e": 0.87, "largest_move_of_a_sheet_atom_A": 0.1, "cell_moment_muB": {"r²SCAN+rVV10": 1.0, "HSE06+rVV10": 1.0, "rev-vdW-DF2": 1.0, "RPBE": 1.0}, "highest_filled_and_lowest_empty_level_from_the_upper_vacuum_eV": {"r²SCAN+rVV10": [-4.25, -3.61], "HSE06+rVV10": [-4.53, -3.45]}}, "landing_from_below": {"height_A": -3.77, "nearest_neighbours_A": {"Se": [2.85, 2.85, 2.87]}, "guest_hirshfeld_moment_muB": 0.0, "guest_bader_charge_e": 0.9, "largest_move_of_a_sheet_atom_A": 0.1, "cell_moment_muB": {"r²SCAN+rVV10": 1.0, "HSE06+rVV10": 1.0, "rev-vdW-DF2": 1.0, "RPBE": 1.0}, "highest_filled_and_lowest_empty_level_from_the_upper_vacuum_eV": {"r²SCAN+rVV10": [-4.51, -3.85], "HSE06+rVV10": [-4.81, -3.69]}}, "top_of_the_path": {"height_A": -1.04, "nearest_neighbours_A": {"Se": [2.41, 2.68, 2.68], "W": [2.61, 2.98, 2.98]}, "guest_hirshfeld_moment_muB": 0.01, "guest_bader_charge_e": 0.76, "sheet_bonds_opened": ["Se–W from 2.50 to 5.02 Å"], "sheet_bonds_made": ["Se–W from 4.31 to 2.65 Å", "Se–W from 4.24 to 2.65 Å"], "largest_move_of_a_sheet_atom_A": 1.73, "cell_moment_muB": {"r²SCAN+rVV10": 1.0, "HSE06+rVV10": 1.0, "rev-vdW-DF2": 1.0, "RPBE": 1.0}, "highest_filled_and_lowest_empty_level_from_the_upper_vacuum_eV": {"r²SCAN+rVV10": [-4.79, -4.32], "HSE06+rVV10": [-5.06, -4.19]}, "energy_of_bending_the_sheet_alone_eV": 5.42}, "path": {"about": "From above to below, in r²SCAN+rVV10, without the finer mesh. Energies count from the landing from above, and the images' include the smearing's entropy.", "steps": [{"minimum_eV": 0.0, "height_A": 2.77, "nearest_neighbours_A": {"Se": [3.24, 3.24], "W": [3.29, 3.29, 3.29]}}, {"hop": "climbed", "top_eV": 6.21, "images_height_A": [2.77, 2.39, 1.87, 1.36, -1.04, -2.44, -3.61, -3.6, -3.77], "images_eV": [0.0, 2.11, 3.5, 4.2, 6.21, 5.43, 3.8, 3.25, 0.57], "images_cell_moment_muB": [1.0, 1.0, 1.0, 1.0, 1.0, 1.0, 1.0, 1.0, 1.0]}, {"minimum_eV": 0.57, "height_A": -3.77, "nearest_neighbours_A": {"Se": [2.85, 2.85, 2.87]}}], "crosses_this_far_from_the_axis_A": 1.2}, "structures": {"about": "Cartesian positions in Å, from r²SCAN+rVV10, of the guest and of 24 of the sheet's atoms about its way.", "cell": [[14.846, 8.572, 0.0], [-14.846, 8.572, 0.0], [0.0, 0.0, 17.0]], "empty": ["W 3.27 -1.89 -0.04", "W 1.53 0.88 -0.10", "Se 3.18 0.00 1.62", "Se 3.28 0.02 -1.70", "W 4.92 0.96 0.00", "W -1.53 0.88 -0.10", "Se 0.00 0.00 -1.87", "W -3.29 3.78 0.00", "Se -1.59 2.75 1.62", "Se -1.66 2.83 -1.70", "W 0.00 3.77 -0.04", "Se 1.59 2.75 1.62", "Se 1.66 2.83 -1.70", "W 3.29 3.78 0.00", "Se 4.93 2.85 1.68", "Se 4.95 2.86 -1.65", "W -3.27 -1.89 -0.04", "Se -1.59 -2.75 1.62", "Se -1.62 -2.85 -1.70", "W 0.00 -1.77 -0.10", "Se 1.59 -2.75 1.62", "Se 1.62 -2.85 -1.70", "Se -3.18 0.00 1.62", "Se -3.28 0.02 -1.70"], "landing_from_above": ["Na 0.00 0.12 2.63", "W 3.29 -1.88 -0.04", "W 1.63 0.86 -0.13", "Se 3.23 -0.01 1.63", "Se 3.33 0.00 -1.73", "W 4.94 0.95 0.00", "W -1.63 0.86 -0.12", "Se 0.00 0.03 -1.85", "W -3.29 3.79 0.00", "Se -1.61 2.74 1.61", "Se -1.66 2.85 -1.70", "W 0.00 3.77 -0.03", "Se 1.61 2.74 1.61", "Se 1.66 2.85 -1.70", "W 3.29 3.79 0.00", "Se 4.94 2.85 1.67", "Se 4.96 2.86 -1.66", "W -3.29 -1.88 -0.04", "Se -1.61 -2.74 1.63", "Se -1.62 -2.84 -1.69", "W 0.00 -1.74 -0.08", "Se 1.60 -2.74 1.63", "Se 1.62 -2.84 -1.68", "Se -3.23 -0.01 1.63", "Se -3.33 0.00 -1.73"], "landing_from_below": ["Na 1.75 0.99 -3.86", "W 3.26 -1.91 -0.04", "W 1.53 0.98 -0.14", "Se 3.15 0.03 1.58", "Se 3.31 0.00 -1.69", "W 4.93 0.97 -0.01", "W -1.50 0.87 -0.08", "Se 0.00 -0.03 -1.87", "W -3.28 3.79 0.01", "Se -1.57 2.75 1.62", "Se -1.66 2.83 -1.69", "W 0.00 3.80 -0.04", "Se 1.60 2.79 1.62", "Se 1.67 2.91 -1.72", "W 3.30 3.80 -0.01", "Se 4.93 2.85 1.67", "Se 4.96 2.87 -1.66", "W -3.27 -1.90 -0.04", "Se -1.60 -2.77 1.63", "Se -1.66 -2.89 -1.73", "W -0.06 -1.84 -0.13", "Se 1.56 -2.76 1.60", "Se 1.64 -2.88 -1.71", "Se -3.16 -0.01 1.62", "Se -3.28 0.02 -1.68"], "top_of_the_path": ["Na 1.05 0.61 -1.19", "W 3.33 -1.93 -0.04", "W 3.02 1.75 0.06", "Se 3.43 -0.09 1.70", "Se 3.60 -0.05 -1.69", "W 5.32 0.69 0.08", "W -1.82 0.65 -0.37", "Se -0.73 -0.42 -2.46", "W -3.23 3.71 -0.03", "Se -1.53 2.50 1.45", "Se -1.61 2.79 -1.77", "W 0.00 3.84 -0.04", "Se 1.64 3.02 1.70", "Se 1.76 3.14 -1.69", "W 3.26 4.26 0.08", "Se 4.84 2.80 1.68", "Se 4.88 2.82 -1.50", "W -3.44 -1.99 -0.14", "Se -1.73 -2.77 1.52", "Se -1.90 -3.09 -1.85", "W -0.35 -1.90 -0.37", "Se 1.40 -2.58 1.45", "Se 1.61 -2.79 -1.77", "Se -3.26 -0.11 1.52", "Se -3.62 -0.10 -1.85"]}, "run_times": ["relaxation with r²SCAN+rVV10 in our DFT code (3 atoms): 8 s on 8 vCPUs (AMD EPYC).", "starting structures, relaxed by the learned potential PET-MAD-S 1.6 (80 atoms): 46 s on 4 vCPUs (AMD EPYC).", "r²SCAN+rVV10 relaxations in our DFT code, with searches for lower electronic states, 20 runs (80 to 81 atoms): 137 to 468 s each on 16 vCPUs (AMD EPYC).", "a search for resting places and paths, by the learned potential PET-MAD-S 1.6 (81 atoms): 1,516 s on 8 vCPUs (AMD EPYC).", "r²SCAN+rVV10 climbing elastic band in our DFT code, with a search for lower electronic states at its top (81 atoms): 3,642 s on 16 vCPUs (AMD EPYC).", "single points in our DFT code, with searches for lower electronic states, by r²SCAN+rVV10, rev-vdW-DF2, RPBE, 5 runs (1 to 81 atoms): 30 to 1,261 s each on 16 vCPUs (AMD EPYC).", "HSE06+rVV10 single point in our DFT code, started from r²SCAN+rVV10's, with searches for lower electronic states, 4 runs (1 to 81 atoms): 17 to 65 s each on one H200.", "single points in our DFT code, with searches for lower electronic states, by r²SCAN+rVV10 (80 atoms): 435 s on 16 vCPUs (AMD EPYC).", "HSE06+rVV10 single point in our DFT code, started from r²SCAN+rVV10's, with searches for lower electronic states (80 atoms): 42 s on one H100.", "r²SCAN+rVV10 relaxation of the solid metal in our DFT code (1 atoms): 9 s on 8 vCPUs (AMD EPYC)."]}